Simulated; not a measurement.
{"formula": "NbW4Cr", "space_group": "P4/mmm", "property": "plasma frequency and Fermi velocity", "method": {"name": "r²SCAN", "program": "The DFT code and BoltzTraP2 26.3.1", "known_error": "In our tests on 28 metals, its plasma frequencies missed the measured ones by 13% in the median and were mostly too high, most of all in the magnets Fe and FeSn, at 1.7 and 2.6 times the measured."}, "notes": ["BoltzTraP2 interpolated the bands from 9460 irreducible k-points. The sums over the Fermi surface are at 300 K, without spin–orbit coupling. The plasma frequency is Drude's, unscreened. All electrons are taken to have one mean free path λ, which isn't calculated. Correlations that make electrons heavier are left out.", "The remaining notes are on the crystal's structure and ground state.", "r²SCAN puts the magnetic metals Cr, Fe and Co too low in energy beside many of their compounds, so one that has been made can seem unstable, most of all where that element is among its competing phases."], "structure": {"cell": {"a": 3.138, "c": 9.447}, "sites": [["Nb", "1a", 0, 0, 0], ["W", "2g", 0, 0, 0.3429], ["W", "2h", 0.5, 0.5, 0.1761], ["Cr", "1d", 0.5, 0.5, 0.5]], "relaxed_in": "r²SCAN", "starting_structure": "a calculated one from the Alexandria database"}, "values": {"plasma_frequency_eV": 6.58, "rms_fermi_velocity_1e5_m_per_s": 7.77, "resistivity_times_mean_free_path_1e-16_ohm_m2": 9.29, "lowest_plasma_frequency_eV": 6.07, "highest_plasma_frequency_eV": 6.82, "resistivity_times_mean_free_path_along_best_axis_1e-16_ohm_m2": 8.75, "resistivity_times_mean_free_path_along_worst_axis_1e-16_ohm_m2": 10.6}, "ground_state": {"method": "r²SCAN", "program": "dft", "energy_above_hull_meV_per_atom": 106, "magnetic_order": "none"}, "notes_on_the_results": {"notes": ["The plasma frequency is 6.82 eV in the ab plane and 6.07 along c, with a root mean square of 6.58. On their own k-mesh, these sums have 0.43 states per eV and atom at the Fermi level.", "The resistivity times λ is 8.75 × 10⁻¹⁶ Ω m² in the ab plane and 10.6 along c, with a harmonic mean of 9.29."]}, "run_times": {"this_property": ["r²SCAN single point with band energies, 7 runs (6 atoms, 486 k-points): from 12 s (bands at 90 k-points) to 39 s (bands at 320 k-points) on 4 vCPUs (Intel Xeon), summing to 3.0 min.", "r²SCAN single point with band energies, 9 runs (6 atoms, 486 k-points): from 5 s (bands at 528 k-points) to 16 s (bands at 1,771 k-points) on 16 vCPUs, summing to 90 s.", "BoltzTraP2, band interpolation and Boltzmann transport, 4 runs (6 atoms, 6 bands): from 13 s (528 irreducible k-points) to 33 s (1,320 irreducible k-points) on 4 vCPUs (Intel Xeon), summing to 80 s.", "BoltzTraP2, band interpolation and Boltzmann transport, 2 runs (6 atoms, 6 bands): 63 s (3,542 irreducible k-points) and 7.8 min (9,460 irreducible k-points) on 32 vCPUs (AMD EPYC).", "Together these used 5.4 vCPU-hours."]}}